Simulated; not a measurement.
{"formula": "Ba2TaSe2S2", "space_group": "I4/mmm", "property": "electric field gradients and quadrupole couplings", "method": {"name": "r²SCAN+rVV10", "program": "dft", "known_error": "In our tests on 74 crystals, none a known magnet or with a U, 83 quadrupole couplings lay typically 10% from the measured ones, but small ones can be far off, and in four salts with nearly degenerate d orbitals Fe's Mössbauer splittings were mostly 1.6 to 3 times too large."}, "notes": ["The gradients are for atoms at rest. Vzz is the tensor's principal value of largest size. A coupling is the size of eQVzz/h, for the isotope's tabulated quadrupole moment Q (Stone, IAEA, INDC(NDS)-0833, 2021).", "Spin–orbit coupling is left out, which can move the gradients at and beside Ta. In our tests it moved some heavy elements' by next to nothing, and Bi's in Bi₂Se₃ by over half.", "The gradients are those of the magnetic state, whose order, uneven filling of the orbitals or slight distortion can give a site a gradient or an asymmetry that the structure's symmetry forbids. Where it makes a site's atoms differ, the largest is given. An NQR line leaves out the hyperfine field of that order, which would split it.", "The remaining notes are on the crystal's structure and ground state.", "r²SCAN+rVV10 can give a metal moments that are too large, or that the real one lacks, and can choose the wrong order."], "caution": "Some of these results are doubtful; see the notes after them.", "values": {"sites": {"Ba": {"Vzz_1e21_V_per_m2": 0.11, "asymmetry": 0.0, "isotope": "137Ba", "quadrupole_coupling_size_MHz": 0.62, "highest_NQR_line_MHz": 0.31}, "Ta": {"Vzz_1e21_V_per_m2": 11.2, "asymmetry": 0.0, "isotope": "181Ta", "quadrupole_coupling_size_MHz": 862, "highest_NQR_line_MHz": 185}, "Se": {"Vzz_1e21_V_per_m2": 7.95, "asymmetry": 0.0}, "S": {"Vzz_1e21_V_per_m2": -1.74, "asymmetry": 0.96, "Vzz_axis": "at right angles to c", "isotope": "33S", "quadrupole_coupling_size_MHz": 2.92, "highest_NQR_line_MHz": 1.67}}}, "structure": {"cell": {"a": 4.805, "c": 16.368}, "sites": [["Ba", "4e", 0, 0, 0.3607], ["Ta", "2a", 0, 0, 0], ["Se", "4e", 0, 0, 0.1635], ["S", "4c", 0, 0.5, 0]], "relaxed_in": "r²SCAN+rVV10", "starting_structure": "a guess, made by putting other elements into another crystal's structure, and relaxing or resizing it with learned potentials"}, "ground_state": {"method": "r²SCAN+rVV10", "program": "dft", "energy_above_hull_meV_per_atom": 16, "magnetic_order": "antiferromagnetic"}, "notes_on_the_results": {"notes": ["At S, a coarser mesh of k-points changes the gradient by 6%.", "By Löwdin's projections, S's p orbital along the axis of Vzz holds 1.59 electrons, and the two across it 1.53 each on average. These counts move charge from anions to cations, so they compare only between sites with like neighbours, and to about 0.03 electron. In our tests an imbalance of under 0.2 electron followed the gradient poorly.", "At Ba, Ta and Se, a coarser mesh of k-points may change the gradient by up to a quarter, or by 0.04 × 10²¹ V/m² where it is small.", "Where the asymmetry is near 1, Vzz's sign and axis say little."]}, "run_times": {"this_property": ["r²SCAN+rVV10 single point with electric field gradients, 2 runs (14 atoms, spin-polarised): 43 s (256 k-points) and 45 s (484 k-points) on 16 vCPUs (AMD EPYC).", "r²SCAN+rVV10 single point (14 atoms, 256 k-points, spin-polarised): 46 s on 16 vCPUs (AMD EPYC).", "Together these used 36 vCPU-minutes."]}}